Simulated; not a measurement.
{"formula": "YVO3", "space_group": "Pnma", "property": "a calculation that gave no result", "of": {"calculation": "a search for hops corrected by DFT", "settings": {"ion": "Y", "by": "vacancy", "directions": 1}}, "method": {"name": "a search for hops corrected by DFT, for the crystal as relaxed in r²SCAN+U (U = 1 eV on V)", "program": "UPET 0.3.1, and the DFT code"}, "notes": ["The remaining notes are on the crystal's structure and ground state.", "In our tests on oxides, the gap in r²SCAN with a U missed measured ones by 0.5 eV on average, and was about as often too wide as too narrow.", "r²SCAN+U can choose the wrong magnetic order, or give one to a crystal that really has none."], "structure": {"cell": {"a": 5.683, "b": 7.534, "c": 5.273}, "sites": [["Y", "4c", 0.0711, 0.25, 0.4808], ["V", "4a", 0, 0, 0], ["O", "4c", 0.4559, 0.25, 0.6141], ["O", "8d", 0.189, 0.5567, 0.695]], "relaxed_in": "r²SCAN+U (U = 1 eV on V)", "starting_structure": "a measured one from the Crystallography Open Database"}, "ground_state": {"method": "r²SCAN+U", "program": "dft", "energy_above_hull_meV_per_atom": 0, "magnetic_order": "ferromagnetic"}, "notes_on_the_results": {"notes": ["No barrier is given for Y by vacancies, since DFT didn't settle the saddle in 10 steps from the learned potential's structure. The search ran in the learned potential PET-OMat, in a supercell of 80 atoms that repeats every 10.5 Å, with the crystal's lattice held. The vacancy is made by removing Y³⁺, against a uniform background charge. A real vacancy may take a lower charge than that. Energies are counted from the vacancy's lowest form, and the potential's values, with the same correction for the cell's size, are in brackets. Those values and all of the potential's other figures below come from structures that the potential relaxed and DFT didn't. The hops calculated in r²SCAN+U are one of 3.86 Å, with its saddle at 2.86 eV (2.96); one of 4.02 Å along ⟨101⟩, at 3.22 eV (3.01). DFT's steps broke off before they had settled the saddle at 3.22 eV, so that energy is only the last step's, and is no result. The potential's own energies, on structures that it relaxed and DFT didn't, give 2.96 eV. Taken as they stand, DFT's give a path along b at 2.86 eV, which includes −0.29 eV for the cell's size, from structures that the potential relaxed and DFT didn't. That figure comes from a run that broke down, so it is no result. In the supercell the potential has 3.26 eV for the saddle that limits its own easiest path, and on the same structures, with no atom moved, a second potential, MACE-MPA-0, has 3.09 eV."]}, "run_times": {"this_calculation": ["The learned potential PET-OMat, relaxations and nudged elastic bands for a vacancy's hops, then single points of the smaller cell in MACE-MPA-0 (79 atoms, at least 3 paths, minima and saddles relaxed again with 319 atoms): 5.4 min on 16 vCPUs (AMD EPYC).", "The learned potential PET-OMat, finite-difference Hessian to precondition DFT's steps, 3 runs (79 atoms): 56 to 61 s each on 4 vCPUs (AMD EPYC), summing to 2.9 min.", "r²SCAN+U single point, 32 runs (79 atoms, 8 k-points, spin-polarised, charged cell): 52 s to 4.4 min each on 16 vCPUs (AMD EPYC), summing to 59 min.", "Together these used 17 vCPU-hours."]}}